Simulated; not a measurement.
{"material": "amorphous Hf₄₂Y₂₆Zr₁₉Sc₁₃ oxide", "family": "amorphous high-κ oxides", "design": {"base": "Hf", "second": "Y", "second_percent": 26, "third": "Sc", "third_percent": 13, "fourth": "Zr", "fourth_percent": 19, "nitrogen": 0}, "nominal_atomic_percent": {"Hf": 14.97, "O": 64.35, "Sc": 4.63, "Y": 9.27, "Zr": 6.77}, "method": "One cell of this glass, which learned potentials quenched from the melt and DFT then relaxed. One cell's values scatter about the glass's. Springs kept the hot anions from pairing. So fast a quench leaves more disorder than a real glass has, and the composition may really crystallise or unmix. VASP then calculated the cells in r²SCAN+rVV10 at one k-point, without spin. A cell counts as relaxed if no force is over 0.15 eV/Å. A learned potential proposes how the ions follow a strain or a field, and directions in which it slides are pinned. That can leave one cell's modulus a fifth too high. The moduli are Voigt's averages, an upper bound. Neighbours are counted within 1.32 times the cation's usual distance to its three nearest anions, and their means are over the cations. The mean bond length averages each kind of bond's median. The formation energy is from the elements' crystals and molecules, whose runs had their own cutoff and k-meshes, with no correction. The electrons' responses are plain r²SCAN's. The spectrum is of independent electrons on a finer mesh, with the empty bands raised by HSE06's shift. Tauc's line is fitted where α is 30,000 to 200,000 per cm, and no gap is given where it ends well below the cells' lowest transitions. The index is at 633 nm, from ε∞ in a finite field, with that spectrum's dispersion.", "check_against_measurements": {"summary": "Against measurements on dense films and bulk glasses of oxides and oxynitrides, this method's mean error, and its root-mean-square error in a change, were: density 1% low and 5% (45 cases); Young's modulus 18% low and 21% (29 cases); index 1% high and 3% (34 cases); dielectric constant κ 3% low and 37% (76 cases); Tauc gap 13% low and 23% (31 cases, and 1 with no value). Over amorphous materials of all sorts, they were 1% high and 2% for 50 bond lengths, and 1% high and 13% for 53 coordination numbers. No formation energy or thermal conductivity was compared.", "properties": {"density": {"bar": "met", "least_change_taken_as_resolved": "12%"}, "Young's modulus": {"bar": "missed, with an error in a change of 21% (23% among films), against a bar of 11% and 64% for predicting no change", "least_change_taken_as_resolved": "26%"}, "refractive index": {"bar": "missed, with an error in a change of 4.1% among films, against a bar of 3.5% and 19% for predicting no change", "least_change_taken_as_resolved": "7%"}, "dielectric constant κ": {"bar": "missed, with an error in a change of 37% (45% among films), against a bar of 15% and 90% for predicting no change", "least_change_taken_as_resolved": "57%"}, "Tauc gap": {"bar": "missed, with an error in a change of 23%, against a bar of 9% and 39% for predicting no change", "least_change_taken_as_resolved": "26%"}, "mean bond length": {"bar": "missed, with an error in a change of 2.7% among films, against a bar of 2% and 22% for predicting no change", "least_change_taken_as_resolved": "4%"}, "mean coordination number": {"bar": "missed, with an error in a change of 13% (15% among films), against a bar of 10% and 69% for predicting no change", "least_change_taken_as_resolved": "17%"}}}, "atoms_in_the_cell": {"Hf": 15, "O": 65, "Sc": 5, "Y": 9, "Zr": 7}, "density_g_per_cm3": 7.045, "youngs_modulus_gpa": 149.274, "mean_coordination": 6.472, "mean_bond_length_angstrom": 2.164, "formation_energy_ev_per_atom": -3.769, "bulk_modulus_gpa": 127.242, "shear_modulus_gpa": 57.216, "failures": [], "structure_from_the_learned_potential": {"cubic_cell_side_angstrom": 10.844, "positions_angstrom": {"Hf": [[3.372, 6.942, 1.007], [4.779, 5.495, 6.146], [9.089, 10.578, 5.889], [8.672, 5.602, 0.685], [1.604, 5.078, 6.614], [9.229, 2.59, 2.752], [0.432, 10.383, 3.382], [3.706, 2.199, 4.522], [3.529, 9.962, 2.24], [0.29, 6.433, 9.445], [3.716, 2.563, 7.717], [0.351, 2.373, 5.309], [3.028, 10.137, 5.606], [9.091, 0.743, 0.282], [5.86, 10.188, 10.719]], "O": [[9.428, 7.219, 10.451], [5.651, 2.406, 3.702], [2.199, 3.002, 6.044], [2.762, 8.155, 6.082], [9.735, 4.771, 9.982], [10.36, 9.29, 4.901], [6.962, 5.034, 10.382], [3.675, 4.873, 0.999], [10.07, 7.003, 7.748], [3.039, 5.383, 5.216], [10.168, 1.212, 6.664], [5.834, 9.607, 1.864], [6.895, 8.616, 9.916], [9.857, 0.988, 4.153], [10.71, 4.163, 6.223], [2.229, 9.306, 3.895], [7.223, 0.698, 5.583], [7.923, 1.198, 2.074], [5.042, 6.932, 7.573], [5.422, 7.167, 0.799], [4.368, 0.459, 0.831], [4.922, 9.489, 6.283], [2.017, 6.223, 2.697], [9.402, 1.839, 9.342], [0.373, 3.168, 3.406], [7.917, 6.802, 2.214], [7.553, 6.918, 7.999], [3.124, 3.214, 2.923], [5.818, 5.473, 3.074], [2.077, 1.77, 8.618], [1.848, 9.983, 7.269], [7.829, 4.019, 1.964], [0.29, 8.474, 2.307], [5.021, 7.095, 4.815], [1.583, 6.031, 0.122], [4.749, 3.406, 5.908], [4.034, 0.978, 6.419], [4.23, 0.212, 3.879], [1.723, 0.866, 4.727], [7.992, 3.643, 7.52], [9.511, 9.913, 10.066], [9.959, 9.501, 7.407], [1.835, 0.118, 1.899], [7.108, 0.807, 10.357], [0.8, 6.656, 5.202], [4.751, 10.142, 9.005], [3.86, 6.608, 9.789], [2.733, 8.869, 0.573], [3.513, 4.635, 7.757], [1.65, 3.365, 0.297], [7.521, 9.681, 7.285], [10.092, 10.613, 1.735], [5.846, 2.002, 7.929], [10.248, 5.347, 2.143], [0.889, 8.453, 9.547], [3.976, 7.976, 2.702], [8.534, 3.505, 4.475], [7.013, 8.955, 4.146], [0.744, 0.462, 10.493], [1.705, 6.743, 7.842], [4.108, 3.005, 9.78], [1.111, 4.513, 8.744], [9.949, 2.549, 0.891], [8.934, 6.521, 4.754], [6.785, 5.255, 5.655]], "Sc": [[0.594, 8.188, 6.573], [2.889, 7.205, 4.321], [6.031, 6.746, 9.613], [10.575, 6.934, 3.465], [10.822, 3.146, 9.91]], "Y": [[7.368, 2.972, 9.339], [6.508, 0.223, 3.463], [2.652, 1.437, 10.803], [3.27, 8.255, 8.276], [5.321, 3.788, 1.955], [0.327, 0.22, 8.409], [6.871, 2.859, 5.856], [6.572, 7.953, 6.11], [8.876, 5.434, 6.766]], "Zr": [[7.75, 5.261, 3.712], [6.052, 7.669, 2.76], [0.584, 9.409, 0.473], [5.815, 0.013, 7.38], [1.527, 4.384, 2.092], [2.942, 4.709, 9.839], [8.725, 8.436, 8.806]]}}, "structure_relaxed_by_dft": {"cubic_cell_side_angstrom": 10.825, "positions_angstrom": {"Hf": [[3.351, 6.936, 1.001], [4.77, 5.485, 6.135], [9.068, 10.538, 5.862], [8.662, 5.592, 0.687], [1.6, 5.065, 6.599], [9.221, 2.584, 2.739], [0.443, 10.371, 3.369], [3.702, 2.192, 4.508], [3.529, 9.94, 2.239], [0.295, 6.419, 9.427], [3.699, 2.555, 7.697], [0.342, 2.368, 5.303], [3.019, 10.118, 5.592], [9.083, 0.747, 0.279], [5.832, 10.177, 10.705]], "O": [[9.422, 7.214, 10.447], [5.646, 2.399, 3.698], [2.194, 2.998, 6.027], [2.75, 8.137, 6.062], [9.743, 4.763, 9.978], [10.368, 9.259, 4.887], [6.953, 5.024, 10.373], [3.682, 4.872, 0.997], [10.054, 6.985, 7.74], [3.037, 5.373, 5.201], [10.144, 1.194, 6.642], [5.809, 9.587, 1.866], [6.873, 8.615, 9.893], [9.832, 0.976, 4.14], [10.686, 4.145, 6.223], [2.238, 9.282, 3.874], [7.203, 0.688, 5.578], [7.908, 1.198, 2.05], [5.034, 6.914, 7.564], [5.409, 7.166, 0.784], [4.38, 0.501, 0.87], [4.897, 9.463, 6.299], [2.007, 6.209, 2.69], [9.382, 1.831, 9.315], [0.375, 3.146, 3.398], [7.908, 6.797, 2.206], [7.537, 6.897, 7.993], [3.112, 3.193, 2.903], [5.812, 5.461, 3.063], [2.043, 1.782, 8.601], [1.839, 9.963, 7.256], [7.82, 4.009, 1.957], [0.308, 8.457, 2.294], [5.016, 7.084, 4.803], [1.58, 6.02, 0.13], [4.732, 3.402, 5.896], [4.026, 0.977, 6.399], [4.222, 0.207, 3.881], [1.715, 0.856, 4.72], [7.969, 3.639, 7.516], [9.502, 9.892, 10.051], [9.93, 9.473, 7.383], [1.831, 0.122, 1.893], [7.095, 0.793, 10.322], [0.795, 6.625, 5.198], [4.71, 10.159, 9.007], [3.84, 6.597, 9.767], [2.747, 8.878, 0.551], [3.517, 4.624, 7.744], [1.652, 3.361, 0.285], [7.506, 9.666, 7.284], [10.071, 10.594, 1.738], [5.832, 2.011, 7.906], [10.212, 5.335, 2.166], [0.893, 8.443, 9.512], [3.969, 7.954, 2.694], [8.531, 3.488, 4.472], [7.017, 8.943, 4.144], [0.714, 0.488, 10.486], [1.707, 6.736, 7.817], [4.108, 2.987, 9.76], [1.117, 4.52, 8.716], [9.947, 2.551, 0.881], [8.9, 6.517, 4.755], [6.773, 5.23, 5.648]], "Sc": [[0.59, 8.167, 6.571], [2.887, 7.191, 4.304], [6.01, 6.733, 9.587], [10.546, 6.938, 3.474], [10.822, 3.125, 9.865]], "Y": [[7.348, 2.964, 9.336], [6.501, 0.23, 3.449], [2.648, 1.429, 10.797], [3.26, 8.259, 8.266], [5.323, 3.768, 1.935], [0.313, 0.208, 8.394], [6.858, 2.849, 5.847], [6.555, 7.939, 6.108], [8.859, 5.421, 6.761]], "Zr": [[7.739, 5.244, 3.709], [6.053, 7.655, 2.75], [0.573, 9.395, 0.471], [5.804, 0.021, 7.373], [1.523, 4.368, 2.086], [2.949, 4.701, 9.822], [8.707, 8.423, 8.803]]}}, "run_times": ["melt and quench on the learned potential PET-MAD-S 1.6 (with VASP's single points, to correct its pressure), 6 runs (98 to 101 atoms): 6,652 to 18,225 s each on 4 vCPUs (AMD EPYC, Intel Xeon).", "r²SCAN+rVV10 relaxation in VASP, 6 runs (98 to 101 atoms): 299 to 1,102 s each on 16 vCPUs (AMD EPYC, Intel Xeon).", "r²SCAN response to a field in VASP, 4 runs (98 to 101 atoms): 926 to 2,684 s each on 16 vCPUs (AMD EPYC).", "r²SCAN+rVV10 force constants in VASP, 4 runs (98 to 101 atoms): 387 to 1,314 s each on 16 vCPUs (AMD EPYC).", "r²SCAN+rVV10 elastic constants in VASP, with no result: 1,843 s on 16 vCPUs (AMD EPYC).", "HSE06 levels in VASP, 4 runs (98 to 101 atoms): 183 to 433 s each on 16 vCPUs (AMD EPYC, Intel Xeon).", "r²SCAN optical spectrum in VASP, 4 runs (98 to 101 atoms): 534 to 1,201 s each on 16 vCPUs (AMD EPYC, Intel Xeon).", "r²SCAN+rVV10 elastic constants in VASP, 5 runs (98 to 101 atoms): 869 to 1,705 s each on 16 vCPUs (AMD EPYC, Intel Xeon)."]}